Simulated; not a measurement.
{"formula": "Rb3SiTe3", "space_group": "C2/m", "property": "relaxed structure and formation energy", "method": {"name": "r²SCAN+rVV10", "program": "dft"}, "notes": ["A learned potential took the relaxation's first steps, and DFT finished it. No distortion of lower symmetry was looked for, except any that an order of spins or orbitals brings, so the crystal may be unstable against one.", "The values with spin–orbit coupling rest on a further run, with no atom moved. All the others leave it out.", "The hull is built from a list of measured and predicted phases of these elements, in the same method. Most of those were relaxed by a learned potential and then loosely by DFT, which in a few left the potential's cell as it was.", "A label such as Rb1 counts that element's sites, in the structure's order.", "The formation energy is relative to bcc Rb, diamond Si and trigonal Te.", "The gap in r²SCAN+rVV10 is typically 20 to 30% too narrow, by our tests."], "caution": "Some of these results are doubtful; see the notes after them.", "structure": {"cell": {"a": 9.866, "b": 14.046, "c": 9.05, "beta": 116.32}, "sites": [["Rb", "4e", 0.25, 0.25, 0], ["Rb", "4h", 0, 0.1618, 0.5], ["Rb", "4i", 0.2868, 0, 0.3244], ["Si", "4i", 0.3949, 0, 0.8638], ["Te", "4i", 0.1436, 0, 0.8776], ["Te", "8j", 0.0941, 0.3535, 0.2921]], "relaxed_in": "r²SCAN+rVV10", "before_relaxation": {"source": "a calculated one from the Open Quantum Materials Database", "space_group": "C2/m", "cell": {"a": 10.052, "b": 14.36, "c": 9.208, "beta": 116.7}, "sites": [["Rb", "4e", 0.25, 0.25, 0], ["Rb", "4h", 0, 0.1604, 0.5], ["Rb", "4i", 0.2905, 0, 0.3233], ["Si", "4i", 0.3958, 0, 0.8644], ["Te", "4i", 0.1476, 0, 0.8789], ["Te", "8j", 0.0947, 0.3555, 0.2911]]}}, "values": {"formation_energy_eV_per_atom": -0.983, "energy_above_hull_meV_per_atom": 0, "cohesive_energy_eV_per_atom": 3.1, "band_gap_eV": 2.12, "gap_is_direct": false, "least_direct_gap_eV": 2.38, "density_g_per_cm3": 3.94, "volume_Å3_per_atom": 40.15, "magnetic_order": "none", "formation_energy_with_spin_orbit_eV_per_atom": -0.977, "band_gap_with_spin_orbit_eV": 2.04, "least_direct_gap_with_spin_orbit_eV": 2.25, "dimensions_of_bonding": 3, "is_polar": false, "nearest_neighbours_Å": {"Si–Si": 2.42, "Si–Te": 2.52, "Rb–Te": 3.56}, "neighbours": {"Rb1": "6 Te (2 at 3.56, 2 at 3.69 and 2 at 3.88 Å)", "Rb2": "6 Te (2 at 3.60, 2 at 3.63 and 2 at 3.82 Å)", "Rb3": "6 Te at 3.64 to 3.81 Å [distorted RbTe₆ trigonal prism]", "Si": "1 Si at 2.42 Å and 3 Te (2 at 2.52 and 1 at 2.54 Å) [SiTe₃, with angles of 108 and 109°]", "Te1": "1 Si at 2.54 Å and 6 Rb at 3.64 to 3.82 Å", "Te2": "1 Si at 2.52 Å and 6 Rb at 3.56 to 3.88 Å"}, "shortest_distances_of_other_pairs_Å": {"Rb–Rb": 3.99}, "lowest_mixture_of_other_formulas": [{"formula": "Rb4SiTe4", "space_group": "P-43n", "share_of_atoms": 0.964, "formation_energy_eV_per_atom": -1.003, "structure_is_by_analogy": true}, {"formula": "Si", "share_of_atoms": 0.036}], "energy_above_that_mixture_meV_per_atom": -16}, "notes_on_the_results": {"notes": ["Learned potentials relaxed some other structures of this formula and put them higher, and DFT didn't calculate them, so one may still be lower. The nearest is in space group P2_1/c, and is estimated to lie about 10 meV per atom higher.", "The relaxed crystal is itself among the listed phases, one built by analogy with a form of K₃SiTe₃.", "No moments survive from a start with parallel spins.", "The band gap is indirect, from the zone-boundary point k = (0, 1, 0) to a point near k = (0.32, 0, 0.33). The least direct gap lies at a point near k = (0.41, 0, 0.28). Here k is in the reciprocal axes of the conventional cell."], "on_the_method": {"known_error": "On compounds with a large volume per atom in our tests, it missed measured formation enthalpies by 0.06 eV per atom and volumes by 1.7% on average. Its competing phases and elements may have used any of our builds. Put on one zero, their energies agreed within 0.13 meV per atom in nine of ten, but about one magnetic run in fifty ended in another state."}}, "run_times": {"relaxation_and_ground_state": ["The learned potential PET-MAD, first guess at the structure, which DFT may not use (14 atoms): 10 s on 4 vCPUs (AMD EPYC).", "r²SCAN+rVV10 single point (14 atoms, 3×3×3 k-mesh, spin-polarised): 14 s on 16 vCPUs (Intel Xeon).", "r²SCAN+rVV10 single point (14 atoms, 16 k-points): 21 s on 4 vCPUs (Intel Xeon).", "r²SCAN+rVV10 relaxation, 2 runs (14 atoms): 20 s (3×3×3 k-mesh, 6 steps) and 26 s (84 k-points, 2 steps) on 16 vCPUs (Intel Xeon).", "r²SCAN+rVV10 single point with band energies, 5 runs (14 atoms, 3×3×3 k-mesh): from 7 s (bands at 11 k-points) to 13 s (bands at 58 k-points) on 16 vCPUs (Intel Xeon), summing to 54 s.", "r²SCAN+rVV10+SOC single point with band energies (14 atoms, 16 k-points, bands at 13 k-points): 23 s on 16 vCPUs (Intel Xeon).", "Together these used 39 vCPU-minutes."]}}